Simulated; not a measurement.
{"formula": "Gd2PIBr", "space_group": "P3m1", "property": "magnetic ground state among collinear orders", "method": {"name": "r²SCAN+rVV10", "program": "dft", "known_error": "On compounds whose moments are Gd's in our tests, it told rightly whether a magnet has a net moment or is an antiferromagnet in 74 of 88, and gave a net moment to 14 of the 68 antiferromagnets. Its competing phases and elements may have used any of our builds. Put on one zero, their energies agreed within 0.13 meV per atom in nine of ten, but about one magnetic run in fifty ended in another state."}, "notes": ["The moments are spins alone, and a site's is that within a sphere whose radius is about 0.4 of its atom's shortest bond.", "A label such as Gd1 counts that element's sites, in the structure's order.", "The values with spin–orbit coupling rest on a further run, with no atom moved and the spins started along c. All the others leave it out.", "Without a U, r²SCAN+rVV10 can turn an insulating oxide or halide with moments into a metal."], "caution": "Some of these results are doubtful; see the notes after them.", "structure": {"cell": {"a": 4.077, "c": 10.234}, "sites": [["Gd", "1a", 0, 0, 0], ["Gd", "1b", "1/3", "2/3", 0.2985], ["P", "1c", "2/3", "1/3", 0.149], ["I", "1a", 0, 0, 0.501], ["Br", "1b", "1/3", "2/3", 0.8237]], "relaxed_in": "r²SCAN+rVV10", "starting_structure": "a calculated one from the Open Quantum Materials Database"}, "values": {"magnetic_order": "antiferromagnetic", "kind_of_order_is_decided_in_this_method": false, "net_moment_μB_per_formula_unit": 0.0, "site_moments_μB": {"Gd1": [7.03, -7.03], "Gd2": [7.04, -7.04], "P": [0.03, -0.03]}, "with_spin_orbit": {"sizes_of_spin_moments_μB": {"Gd": 7.01}}, "without_it_on_the_same_k_points": {"sizes_of_spin_moments_μB": {"Gd": 7.03}}, "list_of_orders": [{"order": "the ground state's order (spins opposed in 2/3 of the Gd1–Gd2 pairs at 3.85 Å and 1/3 at 7.57 Å)", "energy_meV_per_magnetic_atom": -6.6}, {"order": "spins opposed in 2/3 of the Gd1–Gd2 pairs at 3.85 Å and 2/3 at 7.57 Å", "energy_meV_per_magnetic_atom": -6.6}, {"order": "spins opposed in 1/3 of the Gd1–Gd2 pairs at 3.85 Å and 1/3 at 7.57 Å", "energy_meV_per_magnetic_atom": -5.0}, {"order": "spins opposed in 1/3 of the Gd1–Gd2 pairs at 3.85 Å and 2/3 at 7.57 Å", "energy_meV_per_magnetic_atom": -5.0}, {"order": "spins opposed in all of the Gd1–Gd2 pairs at 3.85 Å and none at 7.57 Å", "energy_meV_per_magnetic_atom": -4.7}, {"order": "parallel spins", "energy_meV_per_magnetic_atom": 0}]}, "ground_state": {"method": "r²SCAN+rVV10", "program": "dft", "energy_above_hull_meV_per_atom": 4}, "notes_on_the_results": {"notes": ["By their coarse meshes of k-points, the list's energies can be several meV off.", "The magnetic order is undecided, since the lowest states are too close to rank with confidence. One of them has a net moment of 7.1 μB per formula unit, and the values are for another. Spins are opposed in 2/3 of the Gd1–Gd2 pairs at 3.86 Å and in 2/3 of the Gd1–Gd1 pairs at 4.08 Å. The spins form (101) layers 1.2 to 2.1 Å apart, two up and two down.", "This is the lowest state found from ten collinear starts. The list's distances and energies, per Gd, are from rougher runs with fewer k-points, on the structure relaxed from parallel spins. With the two compared states relaxed and with the full k-points, this state lies 6.1 meV per Gd below parallel spins. The list leaves out further states, from −4.4 up.", "r²SCAN+rVV10 can choose the wrong magnetic order in a metal."]}}